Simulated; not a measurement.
{"formula": "Hf4FeAl", "space_group": "P4/mcc", "property": "optical response and colour of a metal", "method": {"name": "r²SCAN", "program": "dft", "known_error": "In our tests on 21 metals, its reflectance near 633 nm missed the measured one by 4 percentage points in the median, but by 19 to 28 in copper, TiN and AuAl₂, and in an earlier test by 38 in VN."}, "notes": ["The spectrum is that of independent particles, without local fields or spin–orbit coupling. The free electrons' damping isn't calculated, but taken as 0.1 eV. The transitions between bands are smeared by 0.1 eV, and their lifetimes, which would smooth peaks and dips, are left out.", "A reflectance is a flat surface's at normal incidence, and the colour is that of its mirror reflection in daylight. They and ε are means over polarisations. The film is free-standing and has that mean ε, and the sunlight is AM1.5G. The sphere is far smaller than the wavelength, and a value for a range is a mean over photon energy.", "The lowest plasmon is taken as the first energy at which ε₁ rises through zero with an ε₂ under 2, or under 5 if that zero is sharp. The strongest peak of energy loss can lie far higher. Over 8 eV ε₁ often grazes zero, so the plasmon can be many eV wide, and another zero could have counted. Its energy hasn't been tested against measurement.", "The remaining notes are on the crystal's structure and ground state.", "r²SCAN puts the magnetic metals Cr, Fe and Co too low in energy beside many of their compounds, so one that has been made can seem unstable, most of all where that element is among its competing phases."], "structure": {"cell": {"a": 6.481, "c": 5.554}, "sites": [["Hf", "8m", 0.1505, 0.31, 0], ["Fe", "2a", 0, 0, 0.25], ["Al", "2c", 0.5, 0.5, 0.25]], "relaxed_in": "r²SCAN", "starting_structure": "a calculated one from the Alexandria database"}, "values": {"unscreened_plasma_energy_of_free_electrons_eV": 2.55, "least_unscreened_plasma_energy_over_polarisations_eV": 2.17, "polarisation_of_plasmon_and_onset": "along c", "lowest_plasmon_eV": 15.97, "interband_onset_eV": null, "reflectance_percent": {"450 nm": 46, "550 nm": 48, "633 nm": 51, "650 nm": 52}, "permittivity_at_633_nm": {"ε1": -0.56, "ε2": 16}, "interband_ε2": {"0.5 eV": 91, "0.75 eV": 46, "1 eV": 32, "1.25 eV": 28, "1.5 eV": 23, "2 eV": 16, "3 eV": 13, "5 eV": 8.4}, "plasmonic_quality_−ε1/ε2_at_633_nm": 0.04, "colour_CIELAB": {"L*": 75, "a*": 1, "b*": 2, "C*": 3}, "sunlight_absorbed_by_an_opaque_piece_percent": 44, "daylight_through_a_10_nm_film_percent": 29, "width_of_hyperbolic_range_eV": 0.0, "absorption_of_a_small_sphere_in_water_um2_per_um3": {"400 to 700 nm": 17, "700 to 1350 nm": 5.9}, "mean_interband_ε2_from_800_to_2500_nm": 39}, "ground_state": {"method": "r²SCAN", "program": "dft", "energy_above_hull_meV_per_atom": 84, "magnetic_order": "none"}, "notes_on_the_results": {"notes": ["The free electrons' plasma energy is 2.55 eV (2.2 across c and 3.2 along c). The plasmon is given for light polarised along c, where the crystal conducts best. That polarisation's ε₁ first rises through zero at 1.60 eV, but with an ε₂ of 20 that is too damped to count as a plasmon. The lowest zero that is sharp, or has little loss, is the plasmon at 15.97 eV.", "For light polarised along c, the ε₂ of the transitions between bands is already over 1 at 0.3 eV, the lowest energy that is looked at, so no onset is given. A clear window, in which it stays under 1 just above the plasmon, is looked for only where the plasmon lies under 5 eV.", "At 633 nm, by axis, ε is 0.33 + 16i across c and −2.4 + 16i along c. Depending on the polarisation, it reflects 50% across c and 53% along c, a contrast of 4 points by the unrounded values.", "The absorption of a small sphere of it in water has no strong, clear peak between 0.5 and 5 eV, but rises to 49 μm² per μm³ by 5 eV. The sphere's plasmon needs ε₁ near −3.5 and a small ε₂.", "From 5.12 eV to 5.78 eV, ε₁ is negative for one polarisation and positive for another, and that is the widest of several such stretches. But to count as hyperbolic it has to be larger in size than ε₂ in both, and no such range is 0.05 eV wide. Within that stretch it comes nearest at 5.20 eV, where ε is 1.7 + 8.8i across c and −0.39 + 8.3i along c."]}, "run_times": {"this_property": ["r²SCAN single point with independent-particle optics (12 atoms, 250 k-points, 242 bands, k·p interpolation between the k-points): 7.2 min on 4 vCPUs (Intel Xeon)."]}}